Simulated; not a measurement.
{"formula": "HfZrCuSi4", "space_group": "Cmcm", "property": "electric field gradients and quadrupole couplings", "method": {"name": "r²SCAN", "program": "dft", "known_error": "In our tests on 74 crystals, 83 quadrupole couplings of various elements lay typically 10% from the measured ones, and within 25% four times in five, though small ones can be far off."}, "notes": ["The gradients are for atoms at rest. Vzz is the tensor's principal value of largest size. A coupling is the size of eQVzz/h, for the isotope's tabulated quadrupole moment Q (Stone, IAEA, INDC(NDS)-0833, 2021). A site's number counts its element's sites in the structure's order.", "Spin–orbit coupling is left out, which can move the gradients at and beside Hf. In our tests it moved some heavy elements' by next to nothing, and Bi's in Bi₂Se₃ by over half."], "structure": {"cell": {"a": 3.676, "b": 32.714, "c": 3.666}, "sites": [["Hf", "4c", 0, 0.0461, 0.25], ["Zr", "4c", 0, 0.3242, 0.25], ["Cu", "4c", 0, 0.75, 0.25], ["Si", "4c", 0, 0.2038, 0.25], ["Si", "4c", 0, 0.476, 0.25], ["Si", "4c", 0, 0.6111, 0.25], ["Si", "4c", 0, 0.8887, 0.25]], "relaxed_in": "r²SCAN", "starting_structure": "a calculated one, made by putting other elements into a structure from the Materials Project or the Crystallography Open Database and relaxing it with the learned potential PET-OMat"}, "values": {"sites": {"Hf": {"Vzz_1e21_V_per_m2": -2.34, "asymmetry": 0.52, "isotope": "177Hf", "quadrupole_coupling_size_MHz": 191, "highest_NQR_line_MHz": 39.7}, "Zr": {"Vzz_1e21_V_per_m2": 0.73, "asymmetry": 0.05, "isotope": "91Zr", "quadrupole_coupling_size_MHz": 3.09, "highest_NQR_line_MHz": 0.928}, "Cu": {"Vzz_1e21_V_per_m2": 1.26, "asymmetry": 0.01, "Vzz_axis": "along b", "isotope": "63Cu", "quadrupole_coupling_size_MHz": 6.71, "highest_NQR_line_MHz": 3.36}, "Si1": {"Vzz_1e21_V_per_m2": 3.26, "asymmetry": 0.02}, "Si2": {"Vzz_1e21_V_per_m2": 3.93, "asymmetry": 0.51}, "Si3": {"Vzz_1e21_V_per_m2": -4.35, "asymmetry": 0.12}, "Si4": {"Vzz_1e21_V_per_m2": -4.15, "asymmetry": 0.18}}}, "ground_state": {"method": "r²SCAN", "program": "dft", "energy_above_hull_meV_per_atom": 7, "magnetic_order": "none"}, "notes_on_the_results": {"notes": ["By Löwdin's projections, Cu's d orbitals hold 9.68 electrons, and dxy + dx²−y² − (dxz + dyz)/2 − dz² is +0.03, with z along the axis of Vzz. These counts move charge from anions to cations, so they compare only between sites with like neighbours, and to about 0.03 electron. A positive imbalance makes Vzz more positive, but uneven p orbitals, which aren't counted, often outweigh it.", "At Hf, Zr, Si1, Si2, Si3 and Si4, a coarser mesh of k-points may change the gradient by up to a quarter, or by 0.04 × 10²¹ V/m² where it is small."]}, "run_times": {"this_property": ["r²SCAN single point with electric field gradients, 2 runs (14 atoms): 14 s (400 k-points) and 26 s (864 k-points) on 16 vCPUs (AMD EPYC).", "r²SCAN single point (14 atoms, 400 k-points): 13 s on 16 vCPUs (AMD EPYC).", "Together these used 14 vCPU-minutes."]}}